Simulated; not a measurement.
{"formula": "Sr2GeSe4", "space_group": "Ama2", "property": "point defect", "of": {"defect": "interstitial Se"}, "method": {"name": "r²SCAN+rVV10 supercell at one k-point, searched from several starting structures in PBEsol, corrected for its size, and set against HSE06's band edges", "program": "VASP 6.6.1, with our DFT code for the band edges and the permittivity, and pydefect 0.10.1 for the correction", "known_error": "This sort of defect wasn't checked systematically, but donors' levels deeper than 0.1 eV were 0.4 eV from measured ones on average, and anion vacancies' 0.6 eV; formation energies were 0.5 eV off for Schottky and Frenkel pairs, nearly all in halides, and a like calculation of neutral oxygen vacancies was 0.8 eV off."}, "notes": ["Charges from +4 to −2 were calculated, in a supercell of 56 atoms whose images lie 12.7 Å apart. There, at one mean-value k-point, away from Γ, VASP relaxed 24 defect structures with PBEsol, and then, with r²SCAN+rVV10, the best at each charge that the defect held. A relaxation stops, often at its first step in the second functional, once it is predicted to gain under 4 meV more in the first or 8 meV in the second, and that gain is counted. One that runs out of steps may have up to 50 meV left. The size correction (after Kumagai and Oba) uses a static permittivity of 10.8 to 11.2 by axis.", "Each charge's spin was chosen at a k-point that splits degenerate levels, and in PBEsol unless another came close there, so a higher one may be the true one. Only its likeliest places were calculated, so a lower one may have been missed. Only the nearest neighbours are listed, so longer bonds may be left out.", "The remaining notes are on the crystal's structure and ground state.", "The gap in r²SCAN+rVV10 is typically 20 to 30% too narrow, by our tests."], "caution": "Some of these results are doubtful; see the notes after them.", "values": {"stable_charges": null, "transition_levels": null, "formation_energy_with_fermi_level_at_valence_band_top_eV": null, "formation_energy_with_fermi_level_in_mid_gap_eV": null}, "structure": {"cell": {"a": 10.277, "b": 10.537, "c": 7.426}, "sites": [["Sr", "4a", 0, 0, 0], ["Sr", "4b", 0.25, 0.1921, 0.4456], ["Ge", "4b", 0.25, 0.2749, 0.9635], ["Se", "4b", 0.25, 0.0763, 0.8119], ["Se", "4b", 0.25, 0.4312, 0.7342], ["Se", "8c", 0.0605, 0.2828, 0.1435]], "relaxed_in": "r²SCAN+rVV10", "starting_structure": "a measured one from the Crystallography Open Database"}, "ground_state": {"method": "r²SCAN+rVV10", "program": "our DFT code", "energy_above_hull_meV_per_atom": 0, "magnetic_order": "none"}, "notes_on_the_results": {"notes": ["The band edges are HSE06's, by our DFT code, 2.7 eV apart. Aligned by the mean electrostatic potential, HSE06's valence-band top lies 0.32 eV below r²SCAN+rVV10's, and its conduction-band bottom 0.25 eV above r²SCAN+rVV10's, whose gap is 2.12 eV with the supercell's settings. Unless it is said below, a deep level stays put while those edges move, so its depth changes by that edge's shift.", "The defect's levels aren't settled, since at a charge of +4 the whole cell rearranged. Started from the same rearrangement, the perfect supercell gains nothing that matters in PBEsol, so the rearrangement is the defect's own, and reaches too far for this cell.", "The study goes on without counting those runs of the defect, so none of the numbers below is settled. As the Fermi level rises through the gap, the defect's charge goes from +2 to +1, then 0, then −1, then −2. (+2/+1) lies 0.57 eV above the valence-band top and 2.13 eV below the conduction-band bottom. (+1/0) lies 0.78 eV above the valence-band top and 1.92 eV below the conduction-band bottom. (0/−1) lies 2.16 eV above the valence-band top and 0.54 eV below the conduction-band bottom. (−1/−2) lies 2.45 eV above the valence-band top and 0.25 eV below the conduction-band bottom.", "At a charge of −2, it has 4 Sr at 2.94 to 3.23 Å and 4 Se at 3.25 to 3.39 Å. At a charge of −1, with one unpaired electron and 63% of the atoms' spin on one Se, it has 6 Se at 3.00 to 3.66 Å and 4 Sr at 3.10 to 3.32 Å. At a charge of 0, it has 2 Se at 2.57 to 2.67 Å. At a charge of +1, with one unpaired electron and 50% of the atoms' spin on one Se, it has 2 Se at 2.56 Å. At a charge of +2, it has 4 Se at 2.51 to 2.92 Å and 1 Sr at 3.05 Å.", "Formation energy, not settled: 0.94 eV with the Fermi level in mid-gap (−0.41 eV at the valence-band top and 0.15 eV at the conduction-band bottom), under the conditions of growth that favour the defect most, with a chemical potential, counted from the element at 0 K, of −0.11 eV for Se, in equilibrium with solid Sr₂GeSe₅ (structure by analogy). Under the conditions that favour it least, it costs 0.25 eV more. Where the energy is below zero, the defect would form until it had moved the Fermi level.", "At a charge of +1 the defect can capture an electron from the conduction-band bottom, which frees 1.92 eV. Its luminescence isn't settled, since its levels aren't, so these numbers are only for information. The atoms then move, by 8.3 amu^½ Å in mass-weighted distance, and give 0.63 eV to phonons, so the emission peaks at 1.29 eV. Of that relaxation, 0.15 eV is the correction for the cell's size, mostly for the ions' polarisation beyond it. The motion and its forces are only those within the cell. By the forces that set off that motion, the phonons' mean energy is 15 meV, and so the Huang–Rhys factor is 42. That makes the band 0.23 eV wide at half its height in the cold, and 0.43 eV at 300 K. The two states' parabolas cross 0.66 eV up, which is the classical barrier to capture without light. Any error in HSE06's gap passes into these energies.", "At a charge of +4 at least one starting structure didn't settle, or rearranged the whole cell, and is left out. That near the conduction-band bottom, and at so high a charge, (−1/−2) may not lie in the gap at all, given the error of the correction for the cell's size."]}, "run_times": {"this_property": ["Our DFT code, r²SCAN single point, 2 runs (14 atoms): 21 s (32 k-points) and 46 s (96 k-points) on 4 vCPUs (Intel Xeon Platinum 8488C).", "Our DFT code, r²SCAN single point with band energies (14 atoms, 32 k-points, bands at 54 k-points): 19 s on 16 vCPUs (AMD EPYC).", "Our DFT code, r²SCAN single point with band energies, 2 runs (14 atoms): 19 s (32 k-points, bands at 8 k-points) and 31 s (63 k-points, bands at 4 k-points) on 4 vCPUs (AMD EPYC).", "Our DFT code, HSE06 single point with band energies (14 atoms, 32 k-points, bands at 1 k-point): 2.8 min on 16 vCPUs (AMD EPYC).", "Our DFT code, r²SCAN DFPT Γ-point phonons, permittivity and Born charges with their ground state (14 atoms, 48 k-points, further k-points of its own for the field's response): 1.7 min on 16 vCPUs (AMD EPYC).", "pydefect, finite-size charge corrections, 26 runs: 2 to 3 s each on 4 vCPUs, summing to 53 s.", "Its runs, timed or not, include those on the perfect crystal, and any on an element, but not those behind its hull of competing phases."]}}